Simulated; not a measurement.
{"formula": "LaF3", "space_group": "P6_3cm", "property": "phonon spectrum", "method": {"name": "harmonic phonons by finite displacements in r²SCAN", "program": "Our DFT code for the forces and phonopy 4.13 for the interpolation, with our own scripts for the force constants and sums", "known_error": "In our tests of r²SCAN, 11 of 136 crystals with a measured structure had an imaginary mode, and in 7 crystals whose lowest mode was at 20i to 73i cm⁻¹, VASP's lay within 9 cm⁻¹ of it."}, "notes": ["The force constants are from frozen waves at 4 distinct wavevectors, on a superlattice that is at least 14 Å across.", "The LO–TO splitting is from Born charges and ε∞ found by perturbation theory in our DFT code with r²SCAN.", "The optical frequencies at Γ are without the shift of the longitudinal modes.", "The zone's boundary is listed only where a wave doubles the cell.", "The dispersion's lines are in the reciprocal axes of the conventional cell, and run from Γ up to the wave that doubles the primitive cell. A point with * is interpolated, which is least sure for the lowest branches, and can make a real mode imaginary. At ζ = 0 the longitudinal modes have their shift for that direction.", "A negative frequency is an imaginary one.", "The remaining notes are on the crystal's structure and ground state.", "The gap of a halide in r²SCAN is typically 25 to 35% too narrow, by our tests."], "caution": "Some of these results are doubtful; see the notes after them.", "structure": {"cell": {"a": 7.179, "c": 7.348}, "sites": [["La", "6c", 0.3267, 0, 0], ["F", "2a", 0, 0, 0.0716], ["F", "4b", "1/3", "2/3", 0.4537], ["F", "6c", 0.2802, 0, 0.3312], ["F", "6c", 0.3755, 0, 0.6686]], "relaxed_in": "r²SCAN", "starting_structure": "a calculated one from the Materials Project"}, "values": {"has_imaginary_modes": true, "most_imaginary_frequency_cm-1": -23, "most_imaginary_at": "Γ", "highest_frequency_cm-1": 453, "optical_frequencies_at_gamma_cm-1": [-23, 43, 64, 74, 74, 98, 98, 102, 102, 128, 128, 130, 133, 133, 147, 160, 160, 162, 162, 162, 167, 172, 172, 176, 186, 190, 190, 193, 200, 204, 213, 213, 213, 225, 226, 226, 226, 226, 257, 257, 264, 265, 285, 285, 288, 288, 296, 298, 303, 303, 304, 306, 306, 311, 330, 339, 339, 352, 352, 354, 354, 356, 356, 378, 425, 425, 434, 435, 435], "highest_longitudinal_frequency_at_gamma_cm-1": 453, "frequencies_at_zone_boundary_cm-1": {"A": [23, 23, 49, 49, 49, 49, 93, 93, 93, 93, 99, 99, 125, 125, 137, 137, 137, 137, 158, 158, 158, 158, 178, 178, 184, 184, 185, 185, 185, 185, 198, 198, 205, 205, 220, 220, 220, 220, 247, 247, 253, 253, 253, 253, 287, 287, 287, 287, 304, 304, 304, 304, 305, 305, 308, 308, 339, 339, 339, 339, 343, 343, 365, 365, 365, 365, 424, 424, 424, 424, 446, 446], "M": [47, 54, 56, 59, 63, 75, 80, 84, 102, 104, 106, 111, 113, 115, 117, 137, 139, 140, 141, 146, 155, 160, 163, 167, 175, 181, 184, 188, 190, 194, 196, 204, 204, 204, 207, 218, 223, 232, 238, 242, 252, 263, 264, 266, 278, 279, 281, 288, 289, 296, 297, 304, 308, 312, 315, 317, 321, 323, 330, 341, 342, 347, 350, 370, 375, 380, 412, 432, 435, 438, 441, 443], "L": [58, 58, 58, 58, 91, 91, 93, 93, 100, 100, 101, 101, 121, 121, 126, 126, 139, 139, 147, 147, 157, 157, 158, 158, 171, 171, 175, 175, 186, 186, 203, 203, 214, 214, 224, 224, 241, 241, 241, 241, 254, 254, 271, 271, 277, 277, 280, 280, 300, 300, 311, 311, 314, 314, 319, 319, 319, 319, 329, 329, 354, 354, 361, 361, 363, 363, 423, 423, 435, 435, 439, 439]}, "dispersion_cm-1": {"(ζ, 0, 0)": {"ζ = 0": [-23, 0, 0, 0, 43, 64, 74, 74, 98, 102, 102, 107, 128, 128, 130, 133, 135, 147, 160, 161, 162, 162, 167, 172, 172, 176, 186, 190, 190, 193, 193, 200, 204, 213, 213, 213, 225, 226, 226, 226, 256, 257, 264, 265, 285, 285, 288, 288, 296, 298, 303, 303, 304, 304, 306, 309, 311, 329, 339, 352, 352, 354, 354, 355, 356, 378, 425, 425, 434, 435, 435, 451], "ζ = 1/4*": [31, 35, 35, 46, 64, 65, 74, 90, 93, 104, 109, 110, 115, 117, 126, 132, 132, 142, 151, 153, 160, 164, 166, 171, 175, 179, 181, 189, 192, 194, 196, 198, 201, 206, 214, 217, 220, 229, 235, 242, 251, 259, 263, 265, 281, 283, 288, 289, 289, 299, 302, 302, 306, 309, 309, 311, 316, 323, 334, 343, 344, 349, 354, 367, 369, 378, 419, 425, 436, 438, 439, 445], "ζ = 1/2": [47, 54, 56, 59, 63, 75, 80, 84, 102, 104, 106, 111, 113, 115, 117, 137, 139, 140, 141, 146, 155, 160, 163, 167, 175, 181, 184, 188, 190, 194, 196, 204, 204, 204, 207, 218, 223, 232, 238, 242, 252, 263, 264, 266, 278, 279, 281, 288, 289, 296, 297, 304, 308, 312, 315, 317, 321, 323, 330, 341, 342, 347, 350, 370, 375, 380, 412, 432, 435, 438, 441, 443]}, "(ζ, ζ, 0)": {"ζ = 0": [-23, 0, 0, 0, 43, 64, 74, 74, 98, 102, 102, 107, 128, 128, 130, 133, 135, 147, 160, 161, 162, 162, 167, 172, 172, 176, 186, 190, 190, 193, 193, 200, 204, 213, 213, 213, 225, 226, 226, 226, 256, 257, 264, 265, 285, 285, 288, 288, 296, 298, 303, 303, 304, 304, 306, 309, 311, 329, 339, 352, 352, 354, 354, 355, 356, 378, 425, 425, 434, 435, 435, 451], "ζ = 1/3*": [46, 46, 50, 67, 69, 69, 80, 86, 86, 105, 105, 112, 117, 117, 134, 134, 135, 139, 146, 146, 155, 161, 166, 166, 177, 177, 181, 189, 192, 192, 192, 199, 199, 211, 211, 220, 220, 231, 248, 248, 248, 265, 265, 266, 272, 273, 281, 281, 295, 295, 298, 298, 305, 312, 317, 317, 324, 324, 337, 337, 338, 356, 356, 374, 374, 378, 419, 425, 425, 441, 442, 442], "ζ = 1/2": [47, 54, 56, 59, 63, 75, 80, 84, 102, 104, 106, 111, 113, 115, 117, 137, 139, 140, 141, 146, 155, 160, 163, 167, 175, 181, 184, 188, 190, 194, 196, 204, 204, 204, 207, 218, 223, 232, 238, 242, 252, 263, 264, 266, 278, 279, 281, 288, 289, 296, 297, 304, 308, 312, 315, 317, 321, 323, 330, 341, 342, 347, 350, 370, 375, 380, 412, 432, 435, 438, 441, 443]}, "(0, 0, ζ)": {"ζ = 0": [-23, 0, 0, 0, 43, 64, 74, 74, 98, 98, 102, 102, 128, 128, 130, 133, 133, 147, 160, 160, 162, 162, 167, 172, 172, 176, 176, 186, 190, 190, 200, 204, 213, 213, 213, 222, 226, 226, 226, 226, 243, 257, 257, 264, 285, 285, 287, 288, 288, 296, 298, 303, 303, 306, 306, 311, 329, 339, 339, 352, 352, 354, 354, 356, 356, 378, 425, 425, 434, 435, 435, 453], "ζ = 1/4*": [-15, 26, 26, 38, 66, 68, 68, 79, 97, 97, 98, 98, 125, 131, 131, 133, 133, 142, 155, 155, 166, 166, 171, 175, 175, 178, 181, 184, 189, 189, 200, 201, 211, 214, 215, 215, 224, 224, 236, 236, 242, 258, 259, 259, 285, 285, 289, 289, 296, 301, 303, 303, 304, 305, 305, 310, 329, 339, 339, 343, 343, 359, 359, 363, 363, 367, 423, 423, 431, 431, 438, 451], "ζ = 1/2": [23, 23, 49, 49, 49, 49, 93, 93, 93, 93, 99, 99, 125, 125, 137, 137, 137, 137, 158, 158, 158, 158, 178, 178, 184, 184, 185, 185, 185, 185, 198, 198, 205, 205, 220, 220, 220, 220, 247, 247, 253, 253, 253, 253, 287, 287, 287, 287, 304, 304, 304, 304, 305, 305, 308, 308, 339, 339, 339, 339, 343, 343, 365, 365, 365, 365, 424, 424, 424, 424, 446, 446]}}, "density_of_states": {"bin_width_cm-1": 25, "percent_of_modes": [0, 2, 5, 6, 6, 7, 9, 7, 8, 5, 5, 9, 10, 6, 6, 1, 2, 6, 0], "percent_imaginary": "<0.1"}, "mean_frequency_cm-1": null, "zero_point_energy_meV_per_atom": null, "vibrational_entropy_J_per_K_mol_atoms": null, "isochoric_heat_capacity_J_per_K_mol_atoms": null}, "ground_state": {"method": "r²SCAN", "program": "our DFT code", "energy_above_hull_meV_per_atom": 0, "magnetic_order": "none"}, "notes_on_the_results": {"notes": ["There are imaginary modes at 1 of the 4 wavevectors that were calculated. The lowest calculated mode is 23i cm⁻¹ at Γ. It has 77% of its kinetic energy on F and 23% on La. F moves furthest. So the crystal would probably distort at 0 K, unless zero-point motion prevents it. Heat can make such a structure stable, which harmonic phonons can't show.", "The sums over the modes don't count as values, since they need every mode to be real. With every imaginary mode taken as a real one of the same size, the sums over the zone give a mean frequency of 231 cm⁻¹, a zero-point energy of 42.9 meV per atom, and at 298 K an entropy of 27.3 and a heat capacity of 22.1 J/(K·mol of atoms). The lowest gap in the spectrum runs from 380 to 412 cm⁻¹."]}, "run_times": {"this_property": ["Our DFT code, r²SCAN single point (24 atoms, 48 k-points): 32 s on 4 vCPUs (AMD EPYC).", "Our DFT code, r²SCAN single point, 66 runs: from 10 s (24 atoms, 48 k-points) to 49 s (48 atoms, 24 k-points) on 16 vCPUs, summing to 30 min.", "Our DFT code, r²SCAN DFPT permittivity and Born charges with their ground state (24 atoms, 48 k-points, further k-points of its own for the field's response): 20 s on 16 vCPUs (AMD EPYC).", "phonopy, phonon spectrum and thermal properties from given force constants (24 atoms): 4 s on 4 vCPUs (AMD EPYC).", "phonopy, phonon density of states from given force constants (24 atoms): 3 s on 4 vCPUs (AMD EPYC).", "phonopy, phonon dispersion from given force constants (24 atoms): 2 s on 4 vCPUs (AMD EPYC).", "Together these used 8.2 vCPU-hours."]}}